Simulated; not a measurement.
{"material": "amorphous TiZrO₄ on InAlAs₂", "family": "amorphous insulators on silicon, germanium and other cubic channels", "design": {"channel": "InAlAs2", "host": "Ti", "guest": "Zr", "share": 0.5, "nitrogen": 0}, "what": "one periodic stack of amorphous TiZrO₄ and InAlAs₂(001), with two interfaces", "formula": "Al24In24Ti23Zr23As40O104", "method": "A stack is periodic, with two abrupt interfaces on InAlAs₂(001), and has no native oxide, interlayer, hydrogen or fixed charge. Both of the channel's faces end in Al and In. The insulator has just enough extra anions to take the electrons of the faces' cut bonds. The channel is an unstrained, ordered cell of eight atoms, and not a random alloy. The insulator was melted and quenched between the faces by the learned potential PET-MAD, with every mass set to 25 u, under restraints that keep the channel whole, its back bonds free of anions, the anions apart and the film unpolarised. Then r²SCAN relaxed it for up to about eight steps at one k-point, with the channel's inner planes held, and lined up the two sides by the potentials at their atoms. The insulator's edges are medians over 6 cells of the glass alone, which PET-MAD quenched and r²SCAN relaxed. They are from PBE0 with 1/ε∞ of exact exchange, in one snapshot of PET-MAD's zero-point and 300 K vibrations. The channel's edges are HSE06's at r²SCAN's lattice, with the valence edge raised as spin–orbit coupling raises r²SCAN's. The code is our DFT code, but for the channel's lattice and spin–orbit shift and the glass's ε∞, which are VASP's.", "check_against_measurements": {"summary": "This method failed its check, against internal photoemission from one group on 12 channels and photoemission from seven groups on silicon. Between channels, a change in the insulator's conduction edge over the channel's valence edge was 0.68 eV off (root mean square), where 0.5 was allowed and predicting no change gives 0.70. A change of insulator was 0.69 eV off for electrons, against 0.64, and 0.87 for holes, against 0.92. Without silica, both were about twice as far off as predicting no change. Against internal photoemission, the conduction edges of insulators other than silica lay 0.5 eV too low on silicon, on average, and 0.5 eV too high on germanium. Barriers for holes were 0.7 eV too high on average, and Al₂O₃'s and HfO₂'s on silicon 0.9 to 2.3 eV too high. Nine of the alloy channels weren't compared, SiGe among them. The channel's gap, which the barrier for electrons subtracts, is unchecked, as are the density, the permittivity and the bonds.", "properties": {}}, "caveats": ["The potential feels no long-range field, and it sets where the ions near the interface end up, and so the interface's dipole. Melting eight pairs again in r²SCAN moved their mean barriers by up to 0.7 eV, and the standard errors leave that out.", "A stack has a gap if r²SCAN gives it over 0.3 eV at its one k-point. The others are averaged in, and the mean is unsound if they are the majority.", "By our own rule, a cell is partly crystallised if its cations' strongest Bragg peak is over half a perfect crystal's. Glassy ones have 0.15 to 0.4 of it, and some lie between.", "The hybrid's gaps of these glasses can miss those of real films by about 2 eV either way. Silica's is 9.9 eV against a measured 8.9 (Afanas'ev and Stesmans, 2000)."], "this_stack": {"electron_barrier_ev": 0.832, "hole_barrier_ev": 2.843, "r2scan_gap_at_one_k_point_ev": 1.653}, "mean_of_all_stacks": {"electron_barrier_ev": 0.778, "hole_barrier_ev": 2.897, "percent_with_a_gap": 100.0}, "partly_crystallised": false, "strongest_bragg_peak_of_the_cations": 0.282, "mean_atom_of_the_channel_faces": {"bonds_to_insulator_anions": 2.25, "bonds_to_insulator_cations": 0.312, "bonds_along_the_face": 0.0, "share_with_under_four_bonds": 0.062}, "largest_force_left_ev_angstrom": 0.089, "quench_ps": 14.1, "structure_from_learned_potential": {"lattice_angstrom": [[11.771, 0.0, 0.0], [0.0, 11.771, 0.0], [0.0, 0.0, 30.692]], "sites_fractional": [["Al", 0.0196, 0.0056, 0.4845], ["In", 0.2344, 0.2421, 0.4876], ["Al", 0.0167, 0.5203, 0.4711], ["In", 0.2224, 0.7184, 0.4822], ["Al", 0.5154, 0.0155, 0.4744], ["In", 0.7242, 0.2159, 0.4782], ["Al", 0.5177, 0.4914, 0.4835], ["In", 0.7883, 0.7868, 0.4935], ["As", 0.1187, 0.3723, 0.4293], ["As", 0.3776, 0.1297, 0.4336], ["As", 0.1118, 0.8684, 0.4324], ["As", 0.3926, 0.6229, 0.4379], ["As", 0.607, 0.3592, 0.43], ["As", 0.8911, 0.1222, 0.434], ["As", 0.6247, 0.8692, 0.4338], ["As", 0.8841, 0.6437, 0.4317], ["Al", 0.9985, 0.2497, 0.384], ["In", 0.2474, 0.9958, 0.3853], ["Al", 0.0003, 0.7553, 0.3821], ["In", 0.2569, 0.5028, 0.3851], ["Al", 0.4927, 0.2451, 0.3822], ["In", 0.7528, 0.9995, 0.3848], ["Al", 0.5022, 0.7497, 0.3862], ["In", 0.7474, 0.4993, 0.3867], ["As", 0.1142, 0.125, 0.3356], ["As", 0.3858, 0.375, 0.3356], ["As", 0.1142, 0.625, 0.3356], ["As", 0.3858, 0.875, 0.3356], ["As", 0.6142, 0.125, 0.3356], ["As", 0.8858, 0.375, 0.3356], ["As", 0.6142, 0.625, 0.3356], ["As", 0.8858, 0.875, 0.3356], ["Al", 0.0, 0.0, 0.2876], ["In", 0.25, 0.25, 0.2876], ["Al", 0.0, 0.5, 0.2876], ["In", 0.25, 0.75, 0.2876], ["Al", 0.5, 0.0, 0.2876], ["In", 0.75, 0.25, 0.2876], ["Al", 0.5, 0.5, 0.2876], ["In", 0.75, 0.75, 0.2876], ["As", 0.1142, 0.375, 0.2397], ["As", 0.3858, 0.125, 0.2397], ["As", 0.1142, 0.875, 0.2397], ["As", 0.3858, 0.625, 0.2397], ["As", 0.6142, 0.375, 0.2397], ["As", 0.8858, 0.125, 0.2397], ["As", 0.6142, 0.875, 0.2397], ["As", 0.8858, 0.625, 0.2397], ["Al", 0.0, 0.25, 0.1918], ["In", 0.25, 0.0, 0.1918], ["Al", 0.0, 0.75, 0.1918], ["In", 0.25, 0.5, 0.1918], ["Al", 0.5, 0.25, 0.1918], ["In", 0.75, 0.0, 0.1918], ["Al", 0.5, 0.75, 0.1918], ["In", 0.75, 0.5, 0.1918], ["As", 0.1142, 0.125, 0.1438], ["As", 0.3858, 0.375, 0.1438], ["As", 0.1142, 0.625, 0.1438], ["As", 0.3858, 0.875, 0.1438], ["As", 0.6142, 0.125, 0.1438], ["As", 0.8858, 0.375, 0.1438], ["As", 0.6142, 0.625, 0.1438], ["As", 0.8858, 0.875, 0.1438], ["Al", 0.0028, 0.9953, 0.0952], ["In", 0.2495, 0.2472, 0.0949], ["Al", 0.006, 0.4959, 0.0947], ["In", 0.2553, 0.749, 0.0934], ["Al", 0.4913, 0.0016, 0.0955], ["In", 0.7571, 0.2473, 0.095], ["Al", 0.5044, 0.4976, 0.0979], ["In", 0.7564, 0.7465, 0.0957], ["As", 0.1079, 0.3645, 0.0448], ["As", 0.3906, 0.1338, 0.0459], ["As", 0.1245, 0.8858, 0.0454], ["As", 0.4, 0.619, 0.0491], ["As", 0.6194, 0.3792, 0.05], ["As", 0.9008, 0.1255, 0.0446], ["As", 0.6101, 0.8669, 0.0515], ["As", 0.9015, 0.6311, 0.0456], ["Al", 0.9912, 0.2583, 0.9852], ["In", 0.2289, 0.0505, 0.9964], ["Al", 0.0583, 0.7212, 0.0022], ["In", 0.2766, 0.4693, 0.0086], ["Al", 0.5229, 0.2618, 0.9944], ["In", 0.7196, 0.0302, 0.0173], ["Al", 0.5112, 0.7417, 0.9984], ["In", 0.7711, 0.4892, 0.006], ["O", 0.5774, 0.8057, 0.8031], ["O", 0.3645, 0.1063, 0.7923], ["O", 0.0857, 0.6539, 0.8137], ["O", 0.7954, 0.5058, 0.6658], ["Ti", 0.78, 0.5033, 0.5285], ["Ti", 0.0706, 0.8905, 0.9202], ["Ti", 0.6122, 0.1737, 0.6182], ["O", 0.1134, 0.1571, 0.7672], ["O", 0.6573, 0.9587, 0.908], ["O", 0.7124, 0.204, 0.7689], ["O", 0.3965, 0.341, 0.9808], ["Zr", 0.7922, 0.3134, 0.9226], ["O", 0.6021, 0.9081, 0.6769], ["Ti", 0.1975, 0.6185, 0.9303], ["O", 0.9086, 0.3294, 0.7168], ["O", 0.2162, 0.5092, 0.5826], ["O", 0.1218, 0.178, 0.9659], ["O", 0.8154, 0.7229, 0.7941], ["O", 0.0092, 0.9199, 0.6074], ["O", 0.6725, 0.4577, 0.8132], ["O", 0.8162, 0.5163, 0.7641], ["O", 0.1643, 0.6213, 0.991], ["Zr", 0.445, 0.9186, 0.7906], ["O", 0.7079, 0.0594, 0.5952], ["O", 0.6174, 0.0888, 0.5063], ["O", 0.4855, 0.5868, 0.801], ["O", 0.2103, 0.9477, 0.9376], ["Zr", 0.8303, 0.6217, 0.6133], ["O", 0.4955, 0.5165, 0.8965], ["O", 0.9858, 0.3474, 0.5895], ["O", 0.4954, 0.0899, 0.5958], ["O", 0.3908, 0.131, 0.6982], ["O", 0.7201, 0.8934, 0.5435], ["O", 0.5675, 0.2967, 0.9361], ["O", 0.0944, 0.5658, 0.8955], ["Ti", 0.8398, 0.3012, 0.584], ["O", 0.4202, 0.4398, 0.7133], ["O", 0.2381, 0.8605, 0.5211], ["O", 0.9273, 0.4721, 0.5121], ["Zr", 0.0568, 0.02, 0.8071], ["O", 0.7693, 0.3179, 0.531], ["Zr", 0.6583, 0.8339, 0.8605], ["Zr", 0.116, 0.4801, 0.8372], ["Zr", 0.3673, 0.4688, 0.7778], ["O", 0.9529, 0.981, 0.9357], ["O", 0.55, 0.1751, 0.8556], ["Ti", 0.3528, 0.8723, 0.5572], ["O", 0.1307, 0.3354, 0.5338], ["Zr", 0.5842, 0.5176, 0.6748], ["Ti", 0.4339, 0.3632, 0.5781], ["O", 0.7377, 0.9883, 0.8279], ["Zr", 0.4042, 0.659, 0.8527], ["O", 0.5971, 0.1552, 0.6762], ["O", 0.9912, 0.579, 0.5995], ["O", 0.7801, 0.4683, 0.5868], ["Zr", 0.9366, 0.7312, 0.8392], ["Ti", 0.4138, 0.3802, 0.9213], ["Ti", 0.5652, 0.7807, 0.6401], ["O", 0.9866, 0.3828, 0.8013], ["Zr", 0.3185, 0.6178, 0.6186], ["Zr", 0.0924, 0.87, 0.6598], ["O", 0.2944, 0.4936, 0.9376], ["O", 0.5747, 0.0211, 0.7584], ["O", 0.2151, 0.2839, 0.7056], ["O", 0.956, 0.2623, 0.9264], ["O", 0.0986, 0.1155, 0.5105], ["Zr", 0.3753, 0.889, 0.9167], ["O", 0.9379, 0.8929, 0.6921], ["O", 0.9124, 0.1471, 0.5707], ["Zr", 0.5743, 0.1125, 0.9176], ["Ti", 0.6266, 0.5856, 0.9149], ["O", 0.6523, 0.5372, 0.4989], ["O", 0.6025, 0.1317, 0.9862], ["O", 0.2391, 0.5015, 0.6678], ["O", 0.9772, 0.1001, 0.8603], ["O", 0.0635, 0.8717, 0.8619], ["Zr", 0.6613, 0.6195, 0.7863], ["O", 0.6035, 0.6641, 0.965], ["O", 0.2551, 0.6271, 0.7458], ["O", 0.89, 0.6697, 0.7048], ["O", 0.4652, 0.3427, 0.7969], ["O", 0.7697, 0.8811, 0.7392], ["O", 0.1654, 0.1624, 0.6003], ["O", 0.57, 0.3074, 0.5885], ["O", 0.3573, 0.2754, 0.6282], ["Zr", 0.7541, 0.2529, 0.7015], ["Zr", 0.2571, 0.0782, 0.7321], ["O", 0.6564, 0.6524, 0.6338], ["Zr", 0.1777, 0.7681, 0.7802], ["O", 0.7649, 0.2547, 0.6335], ["O", 0.3381, 0.7784, 0.8098], ["Ti", 0.3224, 0.1377, 0.5952], ["O", 0.0463, 0.7558, 0.9465], ["O", 0.7837, 0.3237, 0.8565], ["O", 0.4395, 0.4384, 0.527], ["Zr", 0.8386, 0.015, 0.8884], ["O", 0.4192, 0.9728, 0.8537], ["O", 0.091, 0.7577, 0.7211], ["O", 0.1144, 0.5854, 0.5073], ["O", 0.387, 0.9358, 0.7295], ["O", 0.4999, 0.7786, 0.8882], ["Ti", 0.888, 0.5073, 0.7121], ["O", 0.7858, 0.0744, 0.7007], ["O", 0.0507, 0.5013, 0.7164], ["O", 0.2839, 0.7293, 0.9014], ["O", 0.2078, 0.0992, 0.8575], ["O", 0.1967, 0.9453, 0.7786], ["Zr", 0.8656, 0.9692, 0.5775], ["O", 0.6797, 0.6588, 0.8655], ["Ti", 0.0647, 0.2105, 0.562], ["O", 0.4421, 0.4805, 0.6244], ["O", 0.9043, 0.5521, 0.8502], ["O", 0.3515, 0.718, 0.5704], ["Ti", 0.8451, 0.4408, 0.8193], ["O", 0.6414, 0.3764, 0.7017], ["Zr", 0.6168, 0.2904, 0.8136], ["O", 0.3479, 0.2244, 0.5471], ["O", 0.2003, 0.406, 0.7812], ["O", 0.835, 0.835, 0.8778], ["Ti", 0.1591, 0.6124, 0.7005], ["O", 0.5264, 0.8583, 0.5917], ["O", 0.3591, 0.2735, 0.8871], ["Ti", 0.91, 0.7939, 0.7385], ["O", 0.1895, 0.7145, 0.6501], ["O", 0.3021, 0.9799, 0.5954], ["Ti", 0.7596, 0.0349, 0.7706], ["O", 0.4172, 0.0582, 0.9281], ["O", 0.9239, 0.925, 0.5163], ["Ti", 0.32, 0.3689, 0.6757], ["O", 0.8031, 0.6588, 0.548], ["O", 0.7565, 0.1474, 0.9178], ["O", 0.1707, 0.9958, 0.6861], ["Ti", 0.5101, 0.0314, 0.705], ["O", 0.7316, 0.482, 0.9353], ["O", 0.4222, 0.8372, 0.9735], ["O", 0.6126, 0.6138, 0.7256], ["Zr", 0.1004, 0.1943, 0.897], ["Ti", 0.7729, 0.9303, 0.6806], ["O", 0.9075, 0.0528, 0.7766], ["O", 0.2893, 0.5357, 0.8382], ["Ti", 0.3629, 0.1262, 0.8497], ["O", 0.4638, 0.9433, 0.5204], ["O", 0.4486, 0.6959, 0.6577], ["O", 0.857, 0.34, 0.9872], ["O", 0.1294, 0.3396, 0.8729], ["Zr", 0.0767, 0.3212, 0.7462], ["Ti", 0.5965, 0.979, 0.5591], ["O", 0.9976, 0.8447, 0.7882], ["O", 0.7941, 0.856, 0.6277], ["Ti", 0.0798, 0.4883, 0.5614]]}, "structure_after_r2scan": {"lattice_angstrom": [[11.771, 0.0, 0.0], [0.0, 11.771, 0.0], [0.0, 0.0, 30.692]], "sites_fractional": [["Al", 0.0169, 0.0088, 0.4841], ["In", 0.2347, 0.2435, 0.4867], ["Al", 0.0135, 0.5219, 0.4683], ["In", 0.22, 0.7206, 0.4801], ["Al", 0.5135, 0.0133, 0.473], ["In", 0.7218, 0.2157, 0.4773], ["Al", 0.5142, 0.4901, 0.4816], ["In", 0.7875, 0.7882, 0.4936], ["As", 0.1182, 0.3715, 0.4289], ["As", 0.3758, 0.1299, 0.4334], ["As", 0.1089, 0.8703, 0.4318], ["As", 0.3911, 0.6252, 0.4373], ["As", 0.6056, 0.3582, 0.4291], ["As", 0.8898, 0.1238, 0.4337], ["As", 0.6241, 0.8665, 0.4342], ["As", 0.8803, 0.647, 0.4308], ["Al", 0.9985, 0.2498, 0.3834], ["In", 0.2471, 0.9955, 0.3849], ["Al", 0.9996, 0.7547, 0.3814], ["In", 0.2564, 0.5025, 0.3849], ["Al", 0.4915, 0.2435, 0.3816], ["In", 0.752, 0.9982, 0.385], ["Al", 0.5018, 0.7495, 0.3856], ["In", 0.747, 0.4986, 0.3865], ["As", 0.1142, 0.125, 0.3356], ["As", 0.3858, 0.375, 0.3356], ["As", 0.1142, 0.625, 0.3356], ["As", 0.3858, 0.875, 0.3356], ["As", 0.6142, 0.125, 0.3356], ["As", 0.8858, 0.375, 0.3356], ["As", 0.6142, 0.625, 0.3356], ["As", 0.8858, 0.875, 0.3356], ["Al", 0.0, 0.0, 0.2876], ["In", 0.25, 0.25, 0.2876], ["Al", 0.0, 0.5, 0.2876], ["In", 0.25, 0.75, 0.2876], ["Al", 0.5, 0.0, 0.2876], ["In", 0.75, 0.25, 0.2876], ["Al", 0.5, 0.5, 0.2876], ["In", 0.75, 0.75, 0.2876], ["As", 0.1142, 0.375, 0.2397], ["As", 0.3858, 0.125, 0.2397], ["As", 0.1142, 0.875, 0.2397], ["As", 0.3858, 0.625, 0.2397], ["As", 0.6142, 0.375, 0.2397], ["As", 0.8858, 0.125, 0.2397], ["As", 0.6142, 0.875, 0.2397], ["As", 0.8858, 0.625, 0.2397], ["Al", 0.0, 0.25, 0.1918], ["In", 0.25, 0.0, 0.1918], ["Al", 0.0, 0.75, 0.1918], ["In", 0.25, 0.5, 0.1918], ["Al", 0.5, 0.25, 0.1918], ["In", 0.75, 0.0, 0.1918], ["Al", 0.5, 0.75, 0.1918], ["In", 0.75, 0.5, 0.1918], ["As", 0.1142, 0.125, 0.1438], ["As", 0.3858, 0.375, 0.1438], ["As", 0.1142, 0.625, 0.1438], ["As", 0.3858, 0.875, 0.1438], ["As", 0.6142, 0.125, 0.1438], ["As", 0.8858, 0.375, 0.1438], ["As", 0.6142, 0.625, 0.1438], ["As", 0.8858, 0.875, 0.1438], ["Al", 0.9992, 0.9981, 0.0954], ["In", 0.2492, 0.2484, 0.0953], ["Al", 0.0017, 0.4986, 0.0951], ["In", 0.2527, 0.7517, 0.0944], ["Al", 0.4937, 0.0004, 0.0952], ["In", 0.7547, 0.2487, 0.095], ["Al", 0.5029, 0.4993, 0.0976], ["In", 0.7529, 0.7496, 0.0958], ["As", 0.1043, 0.3656, 0.0469], ["As", 0.3881, 0.1311, 0.046], ["As", 0.1186, 0.8844, 0.0461], ["As", 0.3963, 0.6231, 0.0496], ["As", 0.613, 0.3766, 0.0493], ["As", 0.899, 0.1294, 0.0445], ["As", 0.6104, 0.8689, 0.0487], ["As", 0.8943, 0.6309, 0.0455], ["Al", 0.9973, 0.2601, 0.9864], ["In", 0.2235, 0.0473, 0.9992], ["Al", 0.0489, 0.7222, 0.0031], ["In", 0.2656, 0.4785, 0.0108], ["Al", 0.506, 0.263, 0.9951], ["In", 0.721, 0.0335, 0.0144], ["Al", 0.5056, 0.7422, 0.998], ["In", 0.7673, 0.4835, 0.0065], ["O", 0.5751, 0.811, 0.804], ["O", 0.3613, 0.1143, 0.7905], ["O", 0.0786, 0.6599, 0.8117], ["O", 0.8416, 0.5042, 0.6614], ["Ti", 0.7765, 0.501, 0.5261], ["Ti", 0.0602, 0.8972, 0.9226], ["Ti", 0.6081, 0.1815, 0.6179], ["O", 0.11, 0.1605, 0.7665], ["O", 0.6573, 0.9668, 0.9099], ["O", 0.7031, 0.2179, 0.7686], ["O", 0.379, 0.3481, 0.9838], ["Zr", 0.8144, 0.32, 0.92], ["O", 0.5981, 0.9142, 0.6791], ["Ti", 0.1854, 0.6241, 0.9304], ["O", 0.9067, 0.3322, 0.7185], ["O", 0.217, 0.5155, 0.5799], ["O", 0.1258, 0.1785, 0.9682], ["O", 0.8121, 0.7285, 0.7953], ["O", 0.0029, 0.9213, 0.6082], ["O", 0.6624, 0.464, 0.8165], ["O", 0.7991, 0.5164, 0.7636], ["O", 0.1539, 0.6221, 0.9914], ["Zr", 0.442, 0.9205, 0.7908], ["O", 0.7045, 0.0755, 0.5899], ["O", 0.6136, 0.0891, 0.5047], ["O", 0.4796, 0.5923, 0.8028], ["O", 0.2022, 0.9563, 0.9371], ["Zr", 0.8309, 0.6143, 0.6103], ["O", 0.4816, 0.5156, 0.8984], ["O", 0.9834, 0.3521, 0.5868], ["O", 0.4927, 0.0943, 0.5971], ["O", 0.3829, 0.1307, 0.6951], ["O", 0.7189, 0.8974, 0.5438], ["O", 0.5328, 0.2962, 0.9364], ["O", 0.0835, 0.5778, 0.8934], ["Ti", 0.8387, 0.3011, 0.5832], ["O", 0.4136, 0.4476, 0.7122], ["O", 0.2347, 0.8627, 0.5198], ["O", 0.9248, 0.4732, 0.5096], ["Zr", 0.0576, 0.0314, 0.8102], ["O", 0.7679, 0.3182, 0.5299], ["Zr", 0.652, 0.8405, 0.8628], ["Zr", 0.1114, 0.4889, 0.8353], ["Zr", 0.3611, 0.4783, 0.7777], ["O", 0.9345, 0.9769, 0.9388], ["O", 0.5311, 0.1866, 0.8571], ["Ti", 0.3486, 0.8775, 0.5557], ["O", 0.1315, 0.3384, 0.5324], ["Zr", 0.5589, 0.5343, 0.6754], ["Ti", 0.4282, 0.3685, 0.5771], ["O", 0.724, 0.9998, 0.8297], ["Zr", 0.3999, 0.6627, 0.8548], ["O", 0.5946, 0.1634, 0.6769], ["O", 0.9928, 0.5863, 0.5932], ["O", 0.7747, 0.4673, 0.5852], ["Zr", 0.9342, 0.7348, 0.8414], ["Ti", 0.392, 0.3779, 0.9237], ["Ti", 0.5695, 0.788, 0.6411], ["O", 0.9825, 0.3985, 0.7986], ["Zr", 0.3127, 0.624, 0.6165], ["Zr", 0.085, 0.8727, 0.6608], ["O", 0.277, 0.495, 0.9376], ["O", 0.5698, 0.0298, 0.7588], ["O", 0.2075, 0.2899, 0.7039], ["O", 0.9744, 0.2706, 0.9269], ["O", 0.0969, 0.1187, 0.5099], ["Zr", 0.3675, 0.893, 0.9182], ["O", 0.9309, 0.8975, 0.6943], ["O", 0.9124, 0.1505, 0.5701], ["Zr", 0.5713, 0.1203, 0.9191], ["Ti", 0.6184, 0.5777, 0.9155], ["O", 0.6487, 0.5357, 0.4971], ["O", 0.6014, 0.1412, 0.9856], ["O", 0.2346, 0.5081, 0.6663], ["O", 0.985, 0.1005, 0.8663], ["O", 0.0563, 0.8707, 0.865], ["Zr", 0.6546, 0.6253, 0.7876], ["O", 0.5943, 0.6608, 0.964], ["O", 0.2562, 0.6328, 0.7453], ["O", 0.8832, 0.6763, 0.7119], ["O", 0.4587, 0.3506, 0.7962], ["O", 0.7639, 0.896, 0.7431], ["O", 0.1633, 0.1691, 0.6001], ["O", 0.5645, 0.3125, 0.5877], ["O", 0.3517, 0.2847, 0.6274], ["Zr", 0.7495, 0.2671, 0.7011], ["Zr", 0.2526, 0.0787, 0.7316], ["O", 0.6629, 0.6568, 0.6381], ["Zr", 0.1748, 0.7741, 0.7802], ["O", 0.765, 0.2578, 0.6336], ["O", 0.3346, 0.7817, 0.8102], ["Ti", 0.3196, 0.1412, 0.5959], ["O", 0.0424, 0.7592, 0.9473], ["O", 0.7854, 0.3271, 0.854], ["O", 0.4342, 0.4374, 0.5247], ["Zr", 0.8359, 0.022, 0.8887], ["O", 0.4091, 0.9795, 0.8524], ["O", 0.0896, 0.762, 0.7212], ["O", 0.1132, 0.5856, 0.5044], ["O", 0.3838, 0.9399, 0.73], ["O", 0.4901, 0.7902, 0.8881], ["Ti", 0.893, 0.5167, 0.7141], ["O", 0.7862, 0.088, 0.7026], ["O", 0.0523, 0.5091, 0.7177], ["O", 0.278, 0.73, 0.9022], ["O", 0.2017, 0.1018, 0.8529], ["O", 0.1927, 0.9498, 0.779], ["Zr", 0.8626, 0.9764, 0.577], ["O", 0.6639, 0.6626, 0.8678], ["Ti", 0.0643, 0.2153, 0.5608], ["O", 0.4364, 0.4891, 0.6218], ["O", 0.8922, 0.5592, 0.8502], ["O", 0.3528, 0.7246, 0.5697], ["Ti", 0.8382, 0.447, 0.8179], ["O", 0.6449, 0.3983, 0.6926], ["Zr", 0.6085, 0.2988, 0.8151], ["O", 0.3458, 0.2245, 0.5472], ["O", 0.1977, 0.4106, 0.7803], ["O", 0.8271, 0.8406, 0.8765], ["Ti", 0.1583, 0.6196, 0.7006], ["O", 0.53, 0.8634, 0.593], ["O", 0.3194, 0.2645, 0.8937], ["Ti", 0.8991, 0.8036, 0.7438], ["O", 0.186, 0.7202, 0.6497], ["O", 0.2988, 0.9847, 0.5942], ["Ti", 0.7535, 0.0486, 0.7735], ["O", 0.4191, 0.0561, 0.9295], ["O", 0.9224, 0.9274, 0.5162], ["Ti", 0.3115, 0.374, 0.6749], ["O", 0.798, 0.6573, 0.5457], ["O", 0.7558, 0.1615, 0.9157], ["O", 0.1656, 0.9992, 0.6855], ["Ti", 0.5073, 0.0383, 0.705], ["O", 0.7263, 0.4741, 0.9347], ["O", 0.4111, 0.8348, 0.9741], ["O", 0.6002, 0.6222, 0.7279], ["Zr", 0.1259, 0.2062, 0.8988], ["Ti", 0.7731, 0.9443, 0.6837], ["O", 0.9002, 0.0657, 0.7835], ["O", 0.2833, 0.5421, 0.8375], ["Ti", 0.3608, 0.1304, 0.8475], ["O", 0.4631, 0.9445, 0.5202], ["O", 0.4512, 0.698, 0.6565], ["O", 0.8631, 0.3427, 0.9858], ["O", 0.1177, 0.3486, 0.8695], ["Zr", 0.0722, 0.324, 0.7462], ["Ti", 0.5963, 0.9853, 0.5584], ["O", 0.9944, 0.8531, 0.7899], ["O", 0.7841, 0.8831, 0.629], ["Ti", 0.0799, 0.4918, 0.5579]]}, "definitions": "The barrier for holes is the channel's valence edge less the insulator's, and that for electrons is the insulator's conduction edge less the channel's. By our own rule, the glass's valence edge passes over one filled level for every 20 anions, which in oxides usually puts it 0.2 to 0.7 eV under the highest, and with nitrogen can put it further. Its conduction edge passes over up to as many empty levels that are spread over fewer than ten atoms.", "run_times": ["r²SCAN and HSE06 on the channel's crystal in our DFT code (8 atoms): 322 s on 16 vCPUs (Intel Xeon).", "melt, quench and vibrations of the glass with PET-MAD, 6 runs (102 atoms): 2,194 to 2,391 s each on 4 vCPUs (AMD EPYC).", "r²SCAN relaxation of the glass in our DFT code, 6 runs (102 atoms): 197 to 499 s each on 16 vCPUs (AMD EPYC, Intel Xeon).", "levels of the glass in our DFT code, once with HSE06 and twice with dielectric-dependent PBE0, 6 runs (102 atoms): 235 to 351 s each on 16 vCPUs (AMD EPYC, Intel Xeon).", "melt and quench of the insulator on the channel with PET-MAD, 10 runs (238 atoms): 1,119 to 3,636 s each on 16 vCPUs (AMD EPYC).", "r²SCAN relaxation of the stack in our DFT code, 10 runs (238 atoms): 207 to 427 s each on 16 vCPUs (AMD EPYC, Intel Xeon)."]}